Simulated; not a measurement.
{"material": "amorphous SiO₂/largely crystalline HfO₂ with an oxide layer of 75% Ge and 25% Nb", "family": "dipole layers between amorphous silica and largely crystalline hafnia", "design": {"dopant": "Nb", "codopant": "Ge", "share": 75}, "added_cations_1e14_per_cm2": {"Ge": 5.44, "Nb": 1.81}, "method": "Learned potentials made this structure. NEP89 quenched the two films, and PET-MAD relaxed them, and then, with every mass set to 25 u, melted the middle of the stack at 5000 K, held it at 3200 K for 4.5 ps, cooled it to 1400 K in 9 ps and then to 100 K, and relaxed it. r²SCAN at 500 eV (PAW, Γ point, dipole correction) then relaxed it for up to 12 steps, towards 0.12 eV/Å. Atoms tagged 0 stayed where the potentials put them, and those tagged 2 moved as one body. The undoped stacks' and crystalline oxides' values were calculated beforehand in the DFT code, with the same PAW files. A threshold shift is the vacuum step of a blank, which is the same stack with a layer of HfO₂, less this stack's.", "check_against_measurements": "This method missed its check: for six elements, differences between mean shifts were 0.32 V off, where 0.25 was allowed and predicting no change gives 0.44. That supports a large change's direction, and not its size. The other quantities are unchecked. No measured shift was compared for Ge. No measured shift was compared for Nb.", "limits": "There is no silicon channel, gate metal or fixed charge, and the layer was put at the interface by hand. The potentials have no explicit long-range electrostatics. PET-MAD's energies favour large dipoles more than r²SCAN's do, so it probably exaggerates differences between layers. The slab's free faces can set its gap. The melt's height is fixed by an assumed volume for each oxide, which the added thickness mostly repeats.", "note": "This is one small glass. Its step scatters from glass to glass by 0.6 to 1.2 V, depending on the layer, so only the mean of many is a prediction. A state's shares are as the DFT code divides it among the atoms, and another division would give other shares.", "zero_of_the_shifts": "The blank only adds HfO₂ to HfO₂, which should shift nothing, yet its vacuum step lies 0.26 ± 0.05 V from that of the stack with no layer, for an unknown cause. So the zero of these shifts is unsure by about that much, and those from the blank were mostly more negative than the measured ones. This layer's mean shift is negative from the blank and positive from the stack with no layer, so the calculation doesn't show which way it moves a threshold.", "threshold_shift_of_all_cells_V": {"mean": -0.084, "standard_error": 0.078, "cells": 128, "mean_from_the_stack_with_no_layer": 0.18}, "r2SCAN": {"vacuum_step_hafnia_less_silica_eV": -1.662, "slab_gap_eV": 3.814, "highest_filled_state_shares": {"Si": 0.0, "O": 0.96, "Hf": 0.03, "Ge": 0.01, "Nb": 0.0}, "lowest_empty_state_shares": {"Si": 0.0, "O": 0.31, "Hf": 0.09, "Ge": 0.01, "Nb": 0.59}, "threshold_shift_V": 0.122, "largest_force_left_eV_per_angstrom": 0.081, "dopants": {"Ge": {"effective_coordination_number": 4.01, "oxygen_bond_angstrom": 1.761, "share_of_its_oxygens_on_Si": 0.3, "share_of_its_oxygens_on_Hf": 0.5}, "Nb": {"effective_coordination_number": 3.96, "oxygen_bond_angstrom": 1.911, "share_of_its_oxygens_on_Si": 0.18, "share_of_its_oxygens_on_Hf": 0.73}}, "Si_O_Si_bridges": 41, "oxygens_on_one_Si": 14, "O_O_bonds": 0}, "structure_from_the_learned_potentials": {"cell_angstrom": [10.5, 10.5, 30.0], "elements": "Si O Si O O O O Si Si Si O Si Si O O O O O Si O O O Si Si O O Si O O Si Si O Si O O O O O Si O O Si O O O O O Si Si O O O O Si Si O O O O O O Si Si O O O O Si O Si O O O Hf Hf O Hf Hf O Hf Hf O O O O O O O O O Hf Hf Hf O O O O O O O Hf Hf Hf Hf O O O O Hf O O O Hf O O Hf O O O O O Hf O O O O O Hf O O O O Hf O Hf Hf Hf Hf O O O O O Hf Ge Nb Ge O Ge O O O Ge O O O O O Ge Nb O O O Ge O O O O O", "tags": "1111100100001101100111010101011000010011100001010010110000011100101110112221112112112111112221111212111212121111121222121121221211121111121112211111111111111111111111111", "positions_angstrom": [[6.469, 6.8, 10.068], [8.716, 9.931, 12.274], [1.829, 4.325, 10.933], [4.371, 7.723, 12.907], [7.216, 0.362, 10.123], [4.228, 0.771, 6.35], [3.615, 0.023, 8.704], [10.142, 6.329, 10.519], [8.544, 1.323, 6.466], [1.654, 8.799, 6.97], [7.317, 7.693, 6.447], [6.32, 3.353, 6.502], [0.596, 6.4, 14.612], [8.915, 5.507, 11.166], [10.498, 6.438, 8.891], [7.226, 3.187, 10.462], [0.888, 5.603, 11.261], [3.289, 8.769, 6.801], [4.272, 9.977, 7.319], [6.431, 5.956, 11.451], [2.051, 0.842, 10.427], [1.585, 7.36, 13.716], [1.027, 1.058, 6.181], [5.893, 2.97, 9.546], [3.034, 5.487, 8.367], [5.086, 1.736, 10.297], [7.544, 6.204, 7.089], [4.869, 6.934, 9.69], [8.376, 9.32, 8.33], [6.013, 0.699, 11.168], [7.635, 2.712, 11.974], [3.107, 3.1, 7.476], [0.102, 6.146, 7.311], [7.594, 2.522, 5.917], [7.888, 10.376, 6.05], [9.113, 2.073, 11.907], [9.104, 5.886, 6.782], [1.35, 9.315, 8.511], [1.962, 1.406, 11.956], [9.854, 0.218, 10.169], [1.767, 3.028, 11.902], [2.081, 4.222, 8.011], [1.308, 1.248, 7.786], [0.946, 4.78, 7.004], [2.177, 1.953, 5.403], [0.635, 0.635, 12.518], [8.712, 1.345, 8.11], [8.372, 8.488, 11.629], [7.343, 9.203, 7.05], [6.665, 4.953, 6.509], [6.591, 1.55, 12.415], [1.139, 9.95, 5.923], [5.45, 9.846, 11.846], [4.059, 5.526, 9.631], [8.544, 0.18, 9.234], [5.803, 9.532, 7.442], [6.145, 2.661, 7.98], [0.892, 7.412, 6.661], [7.179, 6.339, 8.668], [7.577, 3.822, 13.114], [1.458, 3.759, 9.443], [9.726, 0.6, 11.759], [2.012, 0.276, 8.898], [4.918, 3.121, 5.665], [3.282, 5.049, 10.974], [10.025, 1.533, 5.821], [3.127, 1.045, 13.064], [0.439, 0.993, 16.225], [5.144, 4.365, 9.447], [3.613, 2.255, 6.176], [7.274, 8.19, 10.461], [9.791, 7.825, 11.176], [1.968, 9.576, 22.748], [8.974, 7.904, 23.879], [0.235, 5.468, 22.27], [0.198, 6.302, 20.325], [8.983, 2.576, 21.718], [1.788, 8.69, 17.028], [8.984, 4.478, 22.776], [3.588, 4.228, 18.812], [5.32, 7.622, 19.991], [7.225, 6.659, 24.006], [1.329, 4.976, 14.694], [7.104, 0.986, 21.469], [5.473, 1.512, 23.453], [8.981, 4.072, 19.024], [7.198, 6.102, 20.208], [1.744, 4.275, 19.502], [1.883, 1.516, 19.851], [6.208, 10.375, 17.517], [3.716, 0.177, 23.286], [7.217, 0.176, 23.297], [5.472, 7.913, 23.872], [3.757, 8.856, 20.206], [7.225, 5.618, 17.487], [9.869, 4.658, 16.761], [2.336, 4.776, 17.194], [3.727, 9.099, 24.589], [8.97, 1.506, 19.983], [8.975, 1.508, 23.469], [0.111, 0.384, 19.596], [7.836, 5.707, 12.849], [3.489, 0.481, 19.368], [3.735, 5.471, 22.269], [3.99, 5.995, 20.143], [1.974, 1.512, 23.451], [5.831, 3.81, 18.945], [1.964, 7.006, 22.072], [5.64, 2.079, 17.369], [3.781, 1.005, 21.455], [3.591, 9.907, 17.523], [9.034, 9.651, 18.942], [1.944, 2.581, 21.633], [5.485, 4.485, 22.766], [0.194, 3.532, 21.386], [0.214, 0.174, 23.296], [5.466, 7.005, 22.066], [3.725, 6.657, 24.009], [3.262, 8.527, 15.575], [0.22, 9.094, 24.597], [0.42, 7.128, 16.1], [7.391, 0.322, 19.448], [7.214, 9.097, 24.597], [0.097, 1.55, 17.772], [1.984, 4.482, 22.767], [0.225, 6.654, 24.015], [7.227, 3.57, 21.183], [7.24, 5.469, 22.268], [3.78, 3.52, 21.043], [5.291, 7.768, 17.878], [4.734, 1.162, 15.689], [5.474, 9.577, 22.737], [9.01, 2.847, 17.032], [0.126, 8.905, 20.675], [0.481, 5.371, 18.382], [8.968, 7.857, 20.009], [5.491, 2.452, 21.603], [1.971, 7.908, 23.877], [1.734, 7.12, 18.389], [5.465, 1.16, 19.55], [0.252, 1.046, 21.549], [8.978, 7.001, 22.071], [8.968, 9.572, 22.751], [1.803, 7.939, 20.224], [6.31, 4.82, 16.14], [5.143, 9.172, 16.652], [3.349, 1.654, 14.733], [1.662, 9.653, 18.873], [2.889, 4.644, 15.517], [8.014, 8.211, 16.287], [3.744, 2.288, 18.21], [9.506, 6.33, 14.227], [5.791, 8.721, 13.144], [9.355, 6.876, 18.246], [5.807, 9.104, 14.826], [3.908, 5.993, 14.997], [0.437, 9.881, 16.306], [7.105, 5.868, 14.988], [7.352, 4.676, 19.134], [8.746, 6.675, 16.325], [1.899, 1.418, 15.685], [4.746, 4.233, 16.685], [7.57, 1.785, 18.01], [3.269, 7.403, 14.199], [7.438, 7.921, 12.933], [3.457, 3.366, 14.491], [7.076, 3.232, 16.154], [9.714, 1.762, 15.503], [7.015, 8.756, 20.14]]}, "structure_after_r2SCAN": {"cell_angstrom": [10.5, 10.5, 30.0], "elements": "Si O Si O O O O Si Si Si O Si Si O O O O O Si O O O Si Si O O Si O O Si Si O Si O O O O O Si O O Si O O O O O Si Si O O O O Si Si O O O O O O Si Si O O O O Si O Si O O O Hf Hf O Hf Hf O Hf Hf O O O O O O O O O Hf Hf Hf O O O O O O O Hf Hf Hf Hf O O O O Hf O O O Hf O O Hf O O O O O Hf O O O O O Hf O O O O Hf O Hf Hf Hf Hf O O O O O Hf Ge Nb Ge O Ge O O O Ge O O O O O Ge Nb O O O Ge O O O O O", "tags": "1111100100001101100111010101011000010011100001010010110000011100101110112221112112112111112221111212111212121111121222121121221211121111121112211111111111111111111111111", "positions_angstrom": [[6.408, 6.844, 10.0], [8.679, 9.896, 12.272], [1.776, 4.331, 10.926], [4.238, 7.738, 12.608], [7.204, 0.382, 10.094], [4.228, 0.771, 6.35], [3.615, 0.023, 8.704], [10.072, 6.295, 10.478], [8.544, 1.323, 6.466], [1.654, 8.799, 6.97], [7.317, 7.693, 6.447], [6.32, 3.353, 6.502], [0.473, 6.389, 14.286], [8.801, 5.464, 10.995], [10.498, 6.438, 8.891], [7.186, 3.18, 10.458], [0.773, 5.55, 11.274], [3.289, 8.769, 6.801], [4.272, 9.977, 7.319], [6.301, 5.972, 11.359], [1.995, 0.856, 10.392], [1.426, 7.39, 13.394], [1.027, 1.058, 6.181], [5.862, 2.991, 9.532], [3.034, 5.487, 8.367], [5.041, 1.759, 10.252], [7.544, 6.204, 7.089], [4.818, 6.975, 9.607], [8.376, 9.32, 8.33], [5.963, 0.707, 11.092], [7.592, 2.664, 11.955], [3.107, 3.1, 7.476], [0.102, 6.146, 7.311], [7.594, 2.522, 5.917], [7.888, 10.376, 6.05], [9.07, 2.038, 11.88], [9.104, 5.886, 6.782], [1.35, 9.315, 8.511], [1.897, 1.407, 11.898], [9.838, 0.176, 10.181], [1.708, 3.024, 11.88], [2.081, 4.222, 8.011], [1.308, 1.248, 7.786], [0.946, 4.78, 7.004], [2.177, 1.953, 5.403], [0.601, 0.621, 12.508], [8.712, 1.345, 8.11], [8.314, 8.476, 11.594], [7.343, 9.203, 7.05], [6.665, 4.953, 6.509], [6.538, 1.507, 12.377], [1.139, 9.95, 5.923], [5.358, 9.848, 11.688], [4.028, 5.553, 9.638], [8.544, 0.18, 9.234], [5.803, 9.532, 7.442], [6.145, 2.661, 7.98], [0.892, 7.412, 6.661], [7.179, 6.339, 8.668], [7.535, 3.792, 13.076], [1.447, 3.761, 9.432], [9.685, 0.567, 11.764], [2.012, 0.276, 8.898], [4.918, 3.121, 5.665], [3.21, 5.107, 10.972], [10.025, 1.533, 5.821], [3.109, 0.995, 12.912], [0.289, 1.029, 15.844], [5.1, 4.378, 9.46], [3.613, 2.255, 6.176], [7.216, 8.22, 10.411], [9.715, 7.775, 11.164], [1.758, 9.5, 22.37], [8.764, 7.828, 23.501], [0.024, 5.392, 21.892], [-0.015, 6.261, 19.961], [8.772, 2.501, 21.35], [1.584, 8.686, 16.675], [8.773, 4.402, 22.398], [3.388, 4.213, 18.468], [5.095, 7.595, 19.639], [7.014, 6.583, 23.628], [1.234, 4.98, 14.344], [6.93, 0.914, 21.11], [5.262, 1.436, 23.075], [8.779, 4.012, 18.628], [7.026, 6.054, 19.856], [1.553, 4.269, 19.174], [1.661, 1.509, 19.456], [5.95, 10.318, 17.32], [3.505, 0.1, 22.908], [7.006, 0.1, 22.919], [5.261, 7.836, 23.494], [3.547, 8.821, 19.846], [7.035, 5.672, 17.18], [9.694, 4.649, 16.395], [2.131, 4.755, 16.858], [3.516, 9.022, 24.211], [8.756, 1.477, 19.595], [8.764, 1.432, 23.091], [-0.111, 0.359, 19.212], [7.729, 5.66, 12.679], [3.277, 0.497, 19.0], [3.524, 5.395, 21.891], [3.815, 5.935, 19.775], [1.763, 1.436, 23.073], [5.674, 3.779, 18.572], [1.753, 6.929, 21.694], [5.503, 2.079, 17.078], [3.536, 0.942, 21.084], [3.331, 9.914, 17.179], [8.824, 9.6, 18.589], [1.728, 2.519, 21.267], [5.274, 4.409, 22.388], [-0.022, 3.468, 21.009], [0.003, 0.098, 22.918], [5.254, 6.928, 21.688], [3.514, 6.581, 23.631], [3.083, 8.52, 15.252], [0.01, 9.018, 24.219], [0.295, 7.11, 15.774], [7.186, 0.257, 19.087], [7.003, 9.021, 24.219], [-0.125, 1.515, 17.393], [1.773, 4.406, 22.389], [0.014, 6.577, 23.637], [7.017, 3.498, 20.82], [7.029, 5.392, 21.89], [3.575, 3.455, 20.666], [5.051, 7.724, 17.533], [4.623, 1.123, 15.45], [5.263, 9.501, 22.359], [8.816, 2.839, 16.637], [-0.095, 8.863, 20.333], [0.314, 5.352, 18.017], [8.766, 7.81, 19.665], [5.288, 2.376, 21.216], [1.76, 7.832, 23.499], [1.557, 7.103, 18.046], [5.279, 1.208, 19.27], [0.044, 0.986, 21.174], [8.767, 6.925, 21.693], [8.758, 9.496, 22.373], [1.586, 7.919, 19.874], [6.099, 4.882, 15.859], [4.899, 9.166, 16.361], [3.253, 1.677, 14.532], [1.43, 9.622, 18.522], [2.775, 4.656, 15.208], [8.004, 8.272, 15.904], [3.571, 2.269, 17.869], [9.38, 6.309, 13.932], [5.681, 8.674, 12.927], [9.195, 6.863, 17.899], [5.658, 9.053, 14.607], [3.77, 6.013, 14.665], [0.326, 9.917, 15.858], [6.921, 5.923, 14.723], [7.179, 4.665, 18.752], [8.594, 6.685, 15.996], [1.763, 1.553, 15.435], [4.527, 4.341, 16.405], [7.425, 1.669, 17.578], [3.108, 7.408, 13.868], [7.337, 7.898, 12.843], [3.428, 3.372, 14.234], [6.856, 3.287, 15.879], [9.584, 1.807, 15.1], [6.802, 8.702, 19.79]]}, "run_times": ["melt and quench of 2 cells with the learned potential PET-MAD, 64 runs (169 atoms): 3,325 to 6,371 s each on 4 vCPUs (AMD EPYC, Intel Xeon).", "r²SCAN relaxation, 128 runs (169 atoms): 109 to 1,990 s each on 16 vCPUs (AMD EPYC, Intel Xeon).", "HSE06 single point, 4 runs (169 atoms): 419 to 728 s each on 16 vCPUs (AMD EPYC, Intel Xeon)."]}